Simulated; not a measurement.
{"formula": "CeRhSi", "space_group": "Pnma", "property": "magnetic ground state among collinear orders", "method": {"name": "r²SCAN", "program": "dft", "known_error": "On compounds of Ce, Yb and the actinides in our tests, it told rightly whether a magnet has a net moment or is an antiferromagnet in 29 of 41, and gave moments to 30 of 43 that have no magnetic order. Its competing phases and elements may have used any of our builds. Put on one zero, their energies agreed within 0.13 meV per atom in nine of ten, but about one magnetic run in fifty ended in another state."}, "notes": ["The moments are spins alone, and a site's is that within a sphere whose radius is about 0.4 of its atom's shortest bond.", "r²SCAN leaves the 4f electron of trivalent Ce at the Fermi level, which can make an insulator a metal. A partly filled 4f shell has several states in r²SCAN, and a calculation can end in one that is up to 0.1 eV per atom above the lowest.", "In our tests on intermetallic compounds and pnictides of trivalent Ce, HSE06 closed so narrow a gap in about half, and widened it in most others. So the gap in r²SCAN can be too wide as well as too narrow, and the crystal may be a metal.", "The moment on Ce is the spin alone, without the orbital moment, which opposes the spin and is usually larger."], "caution": "Some of these results are doubtful; see the notes after them.", "structure": {"cell": {"a": 7.407, "b": 4.365, "c": 6.85}, "sites": [["Ce", "4c", 0.0118, 0.25, 0.1612], ["Rh", "4c", 0.367, 0.25, 0.9284], ["Si", "4c", 0.1922, 0.25, 0.6129]], "relaxed_in": "r²SCAN", "starting_structure": "a calculated one from the Alexandria database"}, "values": {"magnetic_order": "antiferromagnetic", "kind_of_order_is_decided_in_this_method": false, "net_moment_μB_per_formula_unit": 0.0, "site_moments_μB": {"Ce": [0.75, -0.75]}, "list_of_orders": [{"order": "the ground state's order (spins opposed in all of the Ce–Ce pairs at 3.13 Å, all at 3.89 Å and all at 6.78 Å)", "energy_meV_per_magnetic_atom": -16.4}, {"order": "spins opposed in half of the Ce–Ce pairs at 3.13 Å, all at 3.89 Å and all at 6.78 Å", "energy_meV_per_magnetic_atom": -11.1}, {"order": "spins opposed in half of the Ce–Ce pairs at 3.13 Å, none at 3.89 Å and none at 6.78 Å", "energy_meV_per_magnetic_atom": -9.9}, {"order": "spins opposed in half of the Ce–Ce pairs at 3.13 Å, all at 3.89 Å and none at 6.78 Å", "energy_meV_per_magnetic_atom": -9.4}, {"order": "parallel spins", "energy_meV_per_magnetic_atom": 0}]}, "ground_state": {"method": "r²SCAN", "program": "dft", "energy_above_hull_meV_per_atom": 2}, "notes_on_the_results": {"notes": ["By their coarse meshes of k-points, the list's energies can be several meV off.", "The magnetic order is undecided, since the states that were compared may fill their orbitals differently. The values are for the one that ends lowest. Spins are opposed in all of the Ce–Ce pairs at 3.11 Å and in all at 3.90 Å. The spins form alternating (110) layers, 1.9 Å apart.", "This is the lowest state found from 14 collinear starts. The list's distances and energies, per Ce, are from rougher runs with fewer k-points, on the structure relaxed from parallel spins. With the two compared states relaxed and with the full k-points, this state lies 18.2 meV per Ce below parallel spins. The list leaves out further states, from −8.7 up.", "In our runs on such 4f spins, the parallel order and the best opposed one mostly lie within a few meV, so a difference this large probably comes from another filling of the 4f orbitals. So the order is in doubt."]}}